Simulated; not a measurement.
{"formula": "LiMnVF6", "space_group": "P4_2nm", "property": "phonon spectrum", "method": {"name": "harmonic phonons by finite displacements in r²SCAN+U", "program": "The DFT code for the forces and phonopy 4.13 for the interpolation, with our own scripts for the force constants and sums", "known_error": "In our tests of r²SCAN on magnetic insulators, mostly with a U, the highest optical frequency at Γ, without any longitudinal shift, was typically 1% from the measured one and at worst 35% (17 crystals), and the entropy, which lacks the spins' part, up to 22% too low (4)."}, "notes": ["The force constants are from frozen waves at 6 distinct wavevectors, on a superlattice that is at least 9 Å across.", "The LO–TO splitting is from Born charges and ε∞ found by perturbation theory with PBEsol+U, on the crystal as relaxed in PBEsol+U, with a U of 3.9 eV on Mn and 2.4 eV on V, so the longitudinal modes and the highest frequency are less sure than the rest.", "The optical frequencies at Γ are without the shift of the longitudinal modes.", "On a superlattice under 10 Å across the displacements may be off by 5% or more, since it has few of the long waves on which they rest.", "The sums over the modes are given whether or not the crystal survives to each temperature, and leave out anharmonicity, thermal expansion and the spins' part.", "An instability between the calculated wavevectors could be missed, as could a weak one to a uniform strain.", "The Debye temperature is that of a Debye spectrum with the same mean frequency, and can lie far from the usual one, which rests on the sound waves.", "The dispersion's lines are in the reciprocal axes of the conventional cell, and run from Γ up to the wave that doubles the primitive cell. A point with * is interpolated, which is least sure for the lowest branches, and can make a real mode imaginary. At ζ = 0 the longitudinal modes have their shift for that direction. On a superlattice under 10 Å across, a low mode with * can be off by half or more, as one was in our test of HfVGe.", "The remaining notes are on the crystal's structure and ground state.", "A real form can lie above another if it is made at high pressure or temperature. DFT can also misrank two forms, as r²SCAN puts rutile above anatase, and hcp Co above bcc.", "In our tests on five chlorides and bromides, the gap in r²SCAN with a U was up to 1.5 eV too narrow. We have tested no fluoride, whose gap may be several eV too narrow.", "r²SCAN+U can choose the wrong magnetic order, or give one to a crystal that really has none."], "values": {"has_imaginary_modes": false, "highest_frequency_cm-1": 612, "optical_frequencies_at_gamma_cm-1": [62, 82, 82, 110, 115, 115, 147, 147, 158, 158, 161, 165, 180, 189, 189, 206, 206, 210, 235, 235, 239, 246, 256, 256, 263, 286, 286, 301, 302, 303, 303, 323, 324, 324, 329, 347, 347, 352, 354, 388, 424, 434, 467, 467, 472, 482, 482, 491, 545, 553, 604], "highest_longitudinal_frequency_at_gamma_cm-1": 611, "frequencies_at_zone_boundary_cm-1": {"Z": [40, 40, 53, 53, 84, 84, 103, 103, 119, 119, 148, 148, 174, 174, 189, 189, 189, 189, 201, 201, 220, 220, 231, 231, 256, 256, 262, 262, 282, 282, 292, 292, 312, 312, 325, 325, 327, 327, 354, 354, 365, 365, 418, 418, 462, 462, 471, 471, 478, 478, 544, 544, 611, 611], "A": [71, 71, 75, 75, 100, 100, 112, 129, 129, 143, 143, 143, 145, 154, 171, 175, 178, 185, 185, 196, 198, 208, 221, 221, 243, 243, 272, 272, 282, 298, 298, 303, 313, 313, 318, 326, 345, 347, 347, 362, 382, 388, 388, 398, 465, 486, 486, 496, 496, 501, 514, 528, 541, 546], "M": [75, 75, 76, 76, 103, 103, 113, 113, 129, 129, 144, 144, 152, 152, 173, 173, 174, 174, 196, 196, 197, 197, 208, 208, 256, 256, 282, 282, 289, 289, 299, 299, 312, 312, 334, 334, 344, 344, 356, 356, 378, 378, 388, 388, 476, 476, 480, 480, 506, 506, 529, 529, 540, 540], "X": [78, 78, 97, 97, 119, 119, 121, 121, 137, 137, 156, 156, 163, 163, 184, 184, 189, 189, 203, 203, 220, 220, 227, 227, 245, 245, 249, 249, 281, 281, 295, 295, 305, 305, 320, 320, 335, 335, 355, 355, 373, 373, 402, 402, 438, 438, 475, 475, 518, 518, 549, 549, 589, 589], "R": [88, 88, 100, 100, 106, 106, 134, 134, 141, 141, 164, 164, 165, 165, 183, 183, 193, 193, 196, 196, 202, 202, 226, 226, 243, 243, 256, 256, 281, 281, 284, 284, 303, 303, 311, 311, 346, 346, 362, 362, 381, 381, 411, 411, 434, 434, 470, 470, 512, 512, 551, 551, 589, 589]}, "dispersion_cm-1": {"(ζ, 0, 0)": {"ζ = 0": [0, 0, 0, 62, 82, 82, 110, 115, 119, 147, 148, 158, 160, 161, 165, 180, 189, 198, 206, 210, 228, 235, 235, 239, 246, 256, 258, 263, 286, 296, 301, 302, 303, 304, 323, 324, 329, 331, 347, 352, 355, 365, 388, 424, 434, 467, 472, 482, 483, 491, 545, 553, 604, 605], "ζ = 1/4*": [45, 62, 78, 92, 97, 108, 112, 117, 118, 132, 150, 151, 162, 168, 176, 187, 192, 195, 201, 209, 213, 231, 234, 237, 244, 249, 265, 270, 277, 281, 289, 290, 312, 313, 318, 322, 326, 332, 345, 351, 377, 378, 403, 405, 433, 433, 472, 479, 494, 534, 547, 550, 586, 601], "ζ = 1/2": [78, 78, 97, 97, 119, 119, 121, 121, 137, 137, 156, 156, 163, 163, 184, 184, 189, 189, 203, 203, 220, 220, 227, 227, 245, 245, 249, 249, 281, 281, 295, 295, 305, 305, 320, 320, 335, 335, 355, 355, 373, 373, 402, 402, 438, 438, 475, 475, 518, 518, 549, 549, 589, 589]}, "(ζ, ζ, 0)": {"ζ = 0": [0, 0, 0, 62, 82, 82, 110, 115, 119, 147, 148, 158, 160, 161, 165, 180, 189, 198, 206, 210, 228, 235, 235, 239, 246, 256, 258, 263, 286, 296, 301, 302, 303, 304, 323, 324, 329, 331, 347, 352, 355, 365, 388, 424, 434, 467, 472, 482, 483, 491, 545, 553, 604, 605], "ζ = 1/4*": [55, 64, 88, 97, 103, 107, 115, 119, 121, 141, 145, 156, 159, 169, 175, 179, 184, 193, 201, 203, 208, 216, 224, 226, 236, 254, 254, 277, 279, 288, 295, 296, 308, 309, 322, 332, 338, 344, 347, 349, 365, 386, 390, 404, 432, 449, 473, 494, 496, 526, 535, 552, 568, 590], "ζ = 1/2": [75, 75, 76, 76, 103, 103, 113, 113, 129, 129, 144, 144, 152, 152, 173, 173, 174, 174, 196, 196, 197, 197, 208, 208, 256, 256, 282, 282, 289, 289, 299, 299, 312, 312, 334, 334, 344, 344, 356, 356, 378, 378, 388, 388, 476, 476, 480, 480, 506, 506, 529, 529, 540, 540]}, "(0, 0, ζ)": {"ζ = 0": [0, 0, 0, 62, 82, 82, 110, 115, 115, 147, 147, 158, 158, 161, 165, 180, 189, 189, 206, 206, 210, 235, 235, 246, 256, 256, 256, 263, 286, 286, 302, 303, 303, 321, 323, 324, 324, 329, 347, 347, 352, 381, 401, 424, 454, 467, 467, 472, 483, 483, 537, 553, 604, 611], "ζ = 1/4*": [22, 22, 54, 69, 70, 70, 101, 117, 117, 143, 148, 148, 166, 166, 173, 189, 189, 194, 203, 204, 204, 233, 233, 245, 250, 259, 259, 261, 285, 285, 296, 296, 306, 318, 324, 324, 324, 329, 351, 351, 355, 376, 409, 423, 456, 468, 468, 469, 481, 481, 540, 550, 607, 612], "ζ = 1/2": [40, 40, 53, 53, 84, 84, 103, 103, 119, 119, 148, 148, 174, 174, 189, 189, 189, 189, 201, 201, 220, 220, 231, 231, 256, 256, 262, 262, 282, 282, 292, 292, 312, 312, 325, 325, 327, 327, 354, 354, 365, 365, 418, 418, 462, 462, 471, 471, 478, 478, 544, 544, 611, 611]}}, "density_of_states": {"bin_width_cm-1": 40, "percent_of_modes": [0, 3, 10, 9, 13, 10, 9, 10, 9, 7, 4, 4, 4, 5, 3, 0]}, "mean_frequency_cm-1": 280, "mean_frequency_by_element_cm-1": {"Li": 302, "Mn": 200, "V": 322, "F": 283}, "debye_temperature_of_the_mean_frequency_K": 538, "widest_gap_cm-1": 0, "zero_point_energy_meV_per_atom": 52.2, "vibrational_free_energy_meV_per_atom": {"50 K": 52, "100 K": 50, "200 K": 39, "298 K": 19, "600 K": -81, "1000 K": -270}, "vibrational_entropy_J_per_K_mol_atoms": {"50 K": 1.4, "100 K": 5.8, "200 K": 15.4, "298 K": 23.2, "600 K": 39.1, "1000 K": 51.4}, "isochoric_heat_capacity_J_per_K_mol_atoms": {"50 K": 3.4, "100 K": 9.8, "200 K": 17.7, "298 K": 21.0, "600 K": 23.8, "1000 K": 24.5}, "isochoric_specific_heat_at_298_K_J_per_g_K": 0.833, "mean_on_site_force_constant_N_per_m": {"Li": 40, "Mn": 170, "V": 406, "F": 112}, "rms_displacement_along_one_axis_at_298_K_Å": {"Li": 0.138, "Mn": 0.095, "V": 0.082, "F": 0.115}, "rms_displacement_along_one_axis_at_0_K_Å": {"Li": 0.095, "Mn": 0.046, "V": 0.041, "F": 0.065}, "rms_displacement_by_axis_at_298_K_Å": {"Li": {"c": 0.119, "perpendicular to c": 0.146}, "Mn": {"c": 0.085, "perpendicular to c": 0.1}, "V": {"c": 0.078, "perpendicular to c": 0.083}, "F": {"c": 0.108, "perpendicular to c": 0.119}}}, "structure": {"cell": {"a": 4.722, "c": 9.406}, "sites": [["Li", "2a", 0, 0, 0], ["Mn", "2a", 0, 0, 0.3339], ["V", "2a", 0, 0, 0.6676], ["F", "4c", 0.1885, 0.1885, 0.8272], ["F", "4c", 0.1965, 0.1965, 0.5128], ["F", "4c", 0.2107, 0.2107, 0.1648]], "relaxed_in": "r²SCAN+U (U = 1.7 eV on Mn and 1 eV on V)", "starting_structure": "a measured one from the Crystallography Open Database"}, "ground_state": {"method": "r²SCAN+U", "program": "dft", "energy_above_hull_meV_per_atom": 8, "magnetic_order": "antiferromagnetic"}, "notes_on_the_results": {"notes": ["The zone's boundary is listed only where a wave doubles the cell. The softest mode there has 48% of its kinetic energy on F, 28% on Mn and 22% on V, and moves the atoms mostly perpendicular to c.", "The spectrum has no gap wider than 6 cm⁻¹.", "The forces are those of its calculated antiferromagnetic order at 0 K.", "The remaining notes are on the crystal's structure and ground state.", "The crystal lies 8 meV per atom above another structure of this formula, a measured one (COD 4030184) in space group P321."]}, "run_times": {"this_property": ["r²SCAN+U single point, 74 runs (spin-polarised): from 23 s (18 atoms, 128 k-points) to 2.9 min (36 atoms, 64 k-points) on 16 vCPUs, summing to 1.7 h.", "PBEsol+U single point, 5 runs (18 atoms, spin-polarised): from 10 s (32 k-points, light settings) to 34 s (192 k-points) on 4 vCPUs (AMD EPYC), summing to 90 s.", "PBEsol+U search for the lowest filling of the orbitals, 2 runs (18 atoms, 18 k-points, spin-polarised, light settings): 10 to 28 s each on 4 vCPUs (AMD EPYC).", "PBEsol+U relaxation (18 atoms, 75 k-points, spin-polarised, 5 steps): 14 s on 16 vCPUs (AMD EPYC).", "PBEsol+U single point with band energies, 2 runs (18 atoms, 192 k-points, spin-polarised): 13 s (bands at 32 k-points) and 27 s (bands at 68 k-points) on 16 vCPUs (AMD EPYC).", "PBEsol+U DFPT permittivity and Born charges with their ground state (18 atoms, 64 k-points, further k-points of its own for the field's response, spin-polarised): 78 s on 16 vCPUs (AMD EPYC).", "phonopy, phonon spectrum and thermal properties from given force constants (18 atoms): 3 s on 4 vCPUs (AMD EPYC).", "phonopy, phonon density of states from given force constants (18 atoms): 2 s on 4 vCPUs (AMD EPYC).", "phonopy, phonon dispersion from given force constants (18 atoms): 2 s on 4 vCPUs (AMD EPYC).", "Together these used 28 vCPU-hours."]}}